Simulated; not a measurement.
{"formula": "ZrSiO4", "space_group": "I4_1/amd", "property": "the bulk modulus, at the volume where the RPA's energy is least", "method": {"name": "the RPA on the bulk modulus, starting from the crystal as relaxed in r²SCAN", "program": "VASP 6.6.1; our DFT code", "by_quantity": ["bulk modulus: RPA"], "in_general": "Exact exchange plus correlation in the random-phase approximation (RPA), on r²SCAN's orbitals, at five volumes, without vibrations. The ground state's own method gives the curve's shape. Against measurements listed by Goldzak et al. (2022) and Levämäki et al. (2014), it missed on average by 2% for seven simple insulators, 4% for ten nonmagnetic transition metals and 7% for five soft metals. r²SCAN missed by 3, 8 and 6%. VASP gives the exchange and correlation energies, or our DFT code for a soft metal, and in a check the other repeats them. Our own scripts choose the cells, combine and extrapolate the runs, and fit the curve.", "caveats": ["The error is judged from the energies' scatter and their changes with the settings, and from the error of the volume, on which a modulus depends steeply. It leaves out the RPA's own error."]}, "notes": ["VASP calculated the energy by the RPA, with exact exchange, on r²SCAN's orbitals, at 8.96, 9.91, 10.95, 12.10 and 13.37 Å³ per atom. The cell's shape changes as it does under a slight pressure in r²SCAN. At each volume, r²SCAN relaxed the atoms.", "The error is judged from the energies' scatter and their changes with the settings, and from the error of the volume, on which a modulus depends steeply. It leaves out the RPA's own error. The calculations went as far as 27 k-points."], "values": {"bulk_modulus_by_the_RPA_in_GPa": 228}, "structure": {"origin_choice": 2, "cell": {"a": 6.624, "c": 5.988}, "sites": [["Zr", "4a", 0, 0.75, 0.125], ["Si", "4b", 0, 0.25, 0.375], ["O", "16h", 0, 0.066, 0.1959]], "relaxed_in": "r²SCAN", "starting_structure": "a measured one from the Crystallography Open Database"}, "notes_on_the_results": {"notes": ["Bulk modulus by the RPA: 228 ± 12 GPa, at zero pressure and without vibrations. That is at 10.92 Å³ per atom, where its energy is least.", "From the same cells r²SCAN gives 223 GPa, at its own 10.95 Å³ per atom. The two methods' own moduli differ by no more than the error, so this doesn't settle which is the larger.", "At those volumes the RPA's energy lies 369, 83, 0, 78 and 254 meV per atom above the lowest of them, and r²SCAN's figures are 369, 84, 0, 68 and 243.", "r²SCAN's curve is scaled and tilted to fit the RPA's energies, which scatter about it by 2.5 meV per atom. The symmetry is kept, so nothing here tests whether the crystal is stable."], "on_the_method": {"uncertainty_of_the_calculation": {"bulk modulus": "11 GPa"}}}, "run_times": {"this_calculation": ["Our DFT code, r²SCAN relaxation in a fixed cell, 7 runs (12 atoms, 7×7×7 k-mesh): from 7 s (3 steps) to 51 s (5 steps) on 16 vCPUs, summing to 2.2 min."]}}